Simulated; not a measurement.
{"formula": "NaLaP4O12", "space_group": "P2_1/c", "property": "band gap under pressure", "method": {"name": "r²SCAN, from cells of slightly less and more volume with the shape and atoms relaxed, at 0 K", "program": "dft", "known_error": "In our tests of r²SCAN on nine mostly stiff crystals without moments, the gap's dE/d ln V was on average 1.0 eV from the measured one and its dE/dP 7 meV per GPa, though a soft crystal's error per GPa can be many times that."}, "notes": ["The remaining notes are on the crystal's structure and ground state.", "The gap in r²SCAN is typically 20 to 30% too narrow, by our tests."], "structure": {"cell": {"a": 7.26, "b": 13.192, "c": 12.39, "beta": 125.45}, "sites": [["Na", "4e", 0.0664, 0.22, 0.0666], ["La", "4e", 0.4613, 0.2164, 0.9758], ["P", "4e", 0.005, 0.5988, 0.258], ["P", "4e", 0.1205, 0.6146, 0.735], ["P", "4e", 0.3355, 0.628, 0.1931], ["P", "4e", 0.4207, 0.0884, 0.6945], ["O", "4e", 0.0782, 0.5146, 0.7887], ["O", "4e", 0.082, 0.1437, 0.8985], ["O", "4e", 0.0953, 0.6216, 0.1703], ["O", "4e", 0.187, 0.6047, 0.4032], ["O", "4e", 0.1981, 0.164, 0.2914], ["O", "4e", 0.2133, 0.6901, 0.8436], ["O", "4e", 0.3095, 0.5795, 0.7149], ["O", "4e", 0.3107, 0.7102, 0.1029], ["O", "4e", 0.3372, 0.1599, 0.582], ["O", "4e", 0.3451, 0.523, 0.1316], ["O", "4e", 0.3514, 0.1075, 0.7848], ["O", "4e", 0.4792, 0.1333, 0.1629]], "relaxed_in": "r²SCAN", "starting_structure": "a calculated one from the Materials Project"}, "values": {"gap_slope_with_pressure_meV_per_GPa": 127, "gap_slope_with_log_volume_eV": -5.88, "least_direct_gap_slope_with_log_volume_eV": -5.86, "hydrostatic_bulk_modulus_GPa": 46.2}, "ground_state": {"method": "r²SCAN", "program": "dft", "energy_above_hull_meV_per_atom": 0, "band_gap_eV": 6.1, "magnetic_order": "none"}, "notes_on_the_results": {"notes": ["With 2% less and more volume (steps of 0.02 in ln V), and the shape and atoms relaxed, the pressure changes by +0.97 and −0.88 GPa, which is a bulk modulus of 46.2 GPa. Each 1% of volume changes a by 0.24%, b by 0.38% and c by 0.36%, and the angles too.", "The r²SCAN gap changes by +115 meV when squeezed and by −120 meV when stretched, so dE/d ln V is −5.88 eV and dE/dP is 127.1 meV per GPa.", "The gap stays direct, so the least direct gap has nearly the same slope."]}, "run_times": {"this_property": ["r²SCAN relaxation in a fixed cell, 7 runs (72 atoms, 40 k-points): from 60 s to 4.4 min (both of those: 6 steps) on 16 vCPUs, summing to 17 min.", "r²SCAN single point with band energies, 3 runs (72 atoms, 12 k-points, bands at 25 k-points): 46 to 56 s each on 16 vCPUs (Intel Xeon), summing to 2.6 min.", "Together these used 5.2 vCPU-hours."]}}